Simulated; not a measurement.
{"formula": "Cs2ZnOs(CN)6", "space_group": "Fm-3m", "property": "effective masses", "method": {"name": "r²SCAN without spin–orbit coupling or phonons, as the bare bands' conductivity masses, averaged over each edge's carriers at 300 K", "program": "The DFT code and BoltzTraP2 26.3.1"}, "notes": ["The distance to the next band is the least at one k-point, among the states within 0.1 eV of the edge.", "Spin–orbit coupling on its heavy atoms can change the masses markedly.", "The remaining notes are on the crystal's structure and ground state.", "The gap in r²SCAN is typically 20 to 30% too narrow, by our tests.", "With spin–orbit coupling a gap in r²SCAN is usually too narrow, so it needn't be nearer the real one than the gap without."], "caution": "Some of these results are doubtful; see the notes after them.", "values": {"electron_mass_mₑ": 4.2, "electron_density_of_states_mass_mₑ": 10, "effective_density_of_conduction_states_at_300_K_per_cm3": 8.3e+20, "conduction_bottom_at": "L", "distance_to_the_next_conduction_band_eV": 0.0, "hole_mass_mₑ": 1.9, "hole_density_of_states_mass_mₑ": 9.2, "effective_density_of_valence_states_at_300_K_per_cm3": 7.1e+20, "valence_top_at": "X", "distance_to_the_next_valence_band_eV": 0.0}, "structure": {"cell": {"a": 10.614}, "sites": [["Cs", "8c", 0.25, 0.25, 0.25], ["Zn", "4a", 0, 0, 0], ["Os", "4b", 0.5, 0.5, 0.5], ["C", "24e", 0.31, 0, 0], ["N", "24e", 0.2, 0, 0]], "relaxed_in": "r²SCAN", "starting_structure": "a calculated one from the Materials Cloud three-dimensional crystals database, as copied in the data set Massive Atomic Diversity"}, "ground_state": {"method": "r²SCAN", "program": "dft", "energy_above_hull_meV_per_atom": 0, "magnetic_order": "none"}, "notes_on_the_results": {"notes": ["Two bands meet at the valence top.", "HSE06 puts the conduction bottom at Γ, so the electrons' masses may differ from these."], "on_the_method": {"known_error": "We have no test on bands as narrow as its electrons', whose masses depend strongly on the functional, and whose real carriers often hop as small polarons."}}, "run_times": {"this_property": ["r²SCAN single point with band energies, 2 runs (16 atoms, 3×3×3 k-mesh): 3 s (bands at 1 k-point) and 11 s (bands at 16 k-points) on 4 vCPUs (AMD EPYC).", "r²SCAN single point with band energies, 4 runs (16 atoms, 3×3×3 k-mesh): from 9 s (bands at 96 k-points) to 15 s (bands at 320 k-points) on 16 vCPUs (AMD EPYC), summing to 46 s.", "BoltzTraP2, band interpolation and Boltzmann transport (16 atoms, 7 bands, 208 irreducible k-points): 5 s on 4 vCPUs (Intel Xeon).", "Together these used 14 vCPU-minutes."]}}